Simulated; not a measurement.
{"material": "amorphous SiO₂/largely crystalline HfO₂ with an oxide layer of Sc, at 10.9×10¹⁴ cations/cm²", "family": "thinner and thicker dipole layers between amorphous silica and largely crystalline hafnia", "design": {"dopant": "Sc", "codopant": null, "share": 50, "cations": 12}, "added_cations_1e14_per_cm2": {"Sc": 10.88}, "method": "Learned potentials made this structure. NEP89 quenched the two films, and PET-MAD relaxed them, and then, with every mass set to 25 u, melted the middle of the stack at 5000 K, held it at 3200 K for 4.5 ps, cooled it to 1400 K in 9 ps and then to 100 K, and relaxed it. r²SCAN at 500 eV (PAW, Γ point, dipole correction) then relaxed it for up to 12 steps, towards 0.12 eV/Å. Atoms tagged 0 stayed where the potentials put them, and those tagged 2 moved as one body. The undoped stacks' and crystalline oxides' values were calculated beforehand in the DFT code, with the same PAW files. A threshold shift is the vacuum step of a blank, which is the same stack with a layer of HfO₂, less this stack's. The blank's layer has as many cations as this one. What HSE06 adds to the blank is taken from a blank with eight. No cell was tested for whether bonds still join the silica to the hafnia.", "check_against_measurements": "At this dose the method failed its check. With La, Al and Y, mean shifts from the blank were 0.37 V off, where predicting no shift gives 0.29, though the three came out in the measured order. From the stack with no layer, which wasn't the check's zero, they were 0.20 V off. The measured values were interpolated or scaled from other doses, and the other elements and quantities are unchecked at this one. Measured with Sc alone, in other stacks: −0.05 V for a whole film of its oxide, with fixed charge taken out (Adachi et al., ECS Transactions 11(4), 157, 2007).", "limits": "There is no silicon channel, gate metal or fixed charge, and the layer was put at the interface by hand. The potentials have no explicit long-range electrostatics. PET-MAD's energies favour large dipoles more than r²SCAN's do, so it probably exaggerates differences between layers. The slab's free faces can set its gap. The melt's height is fixed by an assumed volume for each oxide, which the added thickness mostly repeats.", "note": "This is one small glass. Its step scatters from glass to glass by 0.6 to 1.2 V, depending on the layer, so only the mean of many is a prediction. A state's shares are as the DFT code divides it among the atoms, and another division would give other shares.", "zero_of_the_shifts": "The blank only adds HfO₂ to HfO₂, which should shift nothing, yet its vacuum step lies 0.41 ± 0.05 V from that of the stack with no layer, for an unknown cause. So the zero of these shifts is unsure by about that much, and those from the blank were mostly more negative than the measured ones. This layer's mean shift is negative from the blank and positive from the stack with no layer, so the calculation doesn't show which way it moves a threshold.", "threshold_shift_of_all_cells_V": {"mean": -0.152, "standard_error": 0.078, "cells": 127, "mean_from_the_stack_with_no_layer": 0.263}, "r2SCAN": {"vacuum_step_hafnia_less_silica_eV": -2.061, "slab_gap_eV": 3.473, "highest_filled_state_shares": {"O": 0.94, "Si": 0.02, "Hf": 0.03, "Sc": 0.01}, "lowest_empty_state_shares": {"O": 0.39, "Si": 0.0, "Hf": 0.61, "Sc": 0.0}, "threshold_shift_V": 1.317, "largest_force_left_eV_per_angstrom": 0.094, "dopants": {"Sc": {"effective_coordination_number": 4.88, "oxygen_bond_angstrom": 2.075, "share_of_its_oxygens_on_Si": 0.41, "share_of_its_oxygens_on_Hf": 0.68}}, "Si_O_Si_bridges": 38, "oxygens_on_one_Si": 20, "O_O_bonds": 0}, "structure_from_the_learned_potentials": {"cell_angstrom": [10.5, 10.5, 30.0], "elements": "O O O Si O Si O Si O O O Si Si O Si O Si O O Si O O O Si Si O O O Si Si O Si O Si O Si O Si O Si O O Si O Si O O O O Si O O O O O O O O O O Si O Si O Si O O O O O Si O Hf Hf O Hf O O O O O O Hf O Hf Hf O Hf O Hf O O O O O Hf Hf Hf O O Hf O Hf O O O O Hf Hf O O O Hf O O O Hf O O Hf O O O Hf O O O O O O Hf O Hf O O O Hf O O Hf O O Hf O O O O O O Sc Sc Sc Sc O O O O O O O O O Sc O Sc O Sc O Sc Sc Sc Sc O Sc", "tags": "111010011010001111101001000000111001010101100100101101010011110010001110222112122122121111221112111212121121212122121122212221212111212212121221111111111111111111111111111111", "positions_angstrom": [[2.561, 5.978, 10.181], [2.354, 2.434, 13.752], [4.692, 0.249, 10.058], [3.048, 6.274, 8.692], [6.069, 6.062, 10.303], [3.704, 4.766, 6.227], [3.866, 1.414, 7.738], [5.364, 9.622, 11.065], [0.04, 7.606, 17.123], [5.513, 8.206, 5.613], [10.212, 4.669, 16.988], [8.765, 9.824, 6.545], [5.03, 0.634, 8.554], [2.208, 0.648, 5.789], [2.569, 9.429, 11.708], [6.194, 8.61, 10.099], [5.68, 7.286, 9.286], [4.538, 9.451, 18.859], [6.215, 10.432, 12.179], [8.962, 6.721, 6.736], [4.102, 8.865, 11.728], [8.94, 5.704, 8.016], [10.147, 10.12, 5.701], [2.026, 5.098, 11.43], [7.987, 1.631, 8.532], [7.657, 6.452, 5.766], [0.04, 3.918, 9.173], [5.44, 9.821, 7.663], [5.764, 9.775, 6.056], [8.961, 4.293, 8.813], [4.082, 0.534, 14.164], [7.034, 7.575, 15.444], [1.383, 1.508, 9.22], [3.611, 1.467, 6.137], [2.461, 5.691, 5.624], [9.197, 3.953, 15.919], [8.666, 0.412, 7.735], [4.811, 6.022, 16.383], [1.766, 6.825, 7.871], [1.084, 10.396, 9.309], [6.324, 6.992, 7.81], [8.048, 4.392, 10.127], [3.444, 1.518, 12.983], [6.371, 1.542, 8.605], [6.106, 6.777, 6.204], [8.199, 1.503, 10.173], [8.414, 3.063, 7.883], [5.112, 5.533, 5.801], [2.042, 9.421, 10.172], [1.471, 6.856, 6.262], [10.146, 10.28, 10.07], [10.426, 2.2, 11.232], [4.819, 0.511, 5.461], [0.543, 5.499, 11.934], [8.879, 8.308, 7.141], [6.981, 2.028, 13.878], [3.632, 4.993, 7.848], [3.628, 3.132, 5.815], [1.768, 8.739, 12.909], [4.946, 4.75, 17.358], [9.484, 0.899, 11.023], [9.568, 2.363, 15.652], [1.202, 9.896, 6.207], [1.726, 8.403, 5.728], [7.226, 5.315, 11.223], [1.096, 9.805, 7.812], [4.09, 7.516, 8.891], [7.354, 10.024, 5.728], [6.629, 4.181, 12.273], [2.08, 3.574, 10.789], [0.882, 2.824, 10.068], [10.402, 6.494, 5.995], [4.086, 9.429, 24.105], [9.343, 9.424, 24.117], [5.233, 0.676, 24.539], [3.096, 9.515, 20.416], [1.658, 4.229, 20.813], [0.307, 2.424, 22.721], [1.915, 5.962, 18.539], [5.558, 5.928, 22.72], [5.229, 4.178, 24.534], [4.154, 4.234, 20.233], [4.082, 5.925, 24.105], [8.089, 2.424, 22.534], [5.699, 4.012, 18.987], [1.424, 0.676, 23.003], [9.221, 3.887, 19.853], [1.419, 6.314, 16.38], [4.256, 2.34, 18.502], [8.18, 5.755, 20.394], [0.31, 9.425, 22.722], [8.084, 5.927, 22.534], [9.938, 6.217, 19.731], [1.684, 0.568, 20.833], [2.441, 3.458, 16.33], [1.419, 7.674, 22.999], [7.828, 1.532, 16.815], [2.837, 2.423, 20.25], [4.43, 7.29, 20.126], [2.793, 0.68, 24.478], [2.771, 4.283, 14.414], [10.486, 7.67, 24.532], [2.993, 5.953, 20.385], [5.228, 7.676, 24.536], [6.036, 8.655, 14.786], [8.026, 0.05, 15.38], [8.047, 0.676, 24.496], [6.039, 7.852, 18.795], [4.083, 2.425, 24.107], [6.851, 0.723, 20.925], [2.832, 5.922, 22.516], [7.304, 7.703, 20.712], [1.42, 4.174, 23.0], [2.838, 9.436, 22.518], [6.871, 4.101, 20.888], [5.564, 9.428, 22.726], [8.15, 2.376, 20.494], [9.28, 0.465, 17.712], [2.789, 4.177, 24.474], [9.341, 2.421, 24.117], [0.304, 5.923, 22.717], [9.89, 9.104, 19.599], [8.044, 7.676, 24.491], [6.674, 4.176, 23.016], [10.486, 4.172, 24.535], [6.998, 9.653, 18.929], [2.836, 2.423, 22.516], [4.606, 2.241, 12.155], [2.79, 7.678, 24.468], [1.916, 9.404, 18.745], [8.243, 9.641, 20.46], [8.56, 7.578, 14.852], [9.338, 5.922, 24.116], [6.98, 2.316, 18.796], [8.043, 4.175, 24.49], [8.093, 9.433, 22.535], [3.874, 2.153, 16.41], [10.49, 0.673, 24.538], [1.822, 7.685, 20.853], [6.678, 0.677, 23.02], [2.914, 0.358, 16.425], [5.563, 2.426, 22.727], [6.673, 7.677, 23.017], [6.772, 5.835, 18.948], [4.712, 7.401, 17.258], [7.65, 3.606, 16.475], [2.526, 0.526, 12.081], [2.249, 8.172, 15.894], [3.077, 5.112, 12.648], [6.626, 3.953, 14.384], [3.323, 9.15, 17.252], [5.569, 0.7, 19.119], [2.033, 9.7, 14.632], [3.414, 5.907, 15.612], [1.285, 2.383, 18.961], [5.843, 1.06, 16.655], [0.13, 9.984, 15.084], [8.804, 4.651, 14.494], [4.134, 0.793, 20.55], [4.713, 3.479, 14.93], [6.171, 6.099, 15.411], [8.198, 6.257, 12.072], [0.582, 7.68, 19.095], [0.983, 5.509, 14.676], [6.496, 2.066, 11.932], [7.342, 7.958, 17.028], [9.486, 0.87, 14.283], [9.002, 0.434, 12.447], [0.447, 4.328, 18.962], [0.342, 0.484, 19.081], [9.263, 8.982, 16.328], [6.086, 0.057, 14.355], [9.437, 0.902, 20.493], [9.741, 6.056, 13.303]]}, "structure_after_r2SCAN": {"cell_angstrom": [10.5, 10.5, 30.0], "elements": "O O O Si O Si O Si O O O Si Si O Si O Si O O Si O O O Si Si O O O Si Si O Si O Si O Si O Si O Si O O Si O Si O O O O Si O O O O O O O O O O Si O Si O Si O O O O O Si O Hf Hf O Hf O O O O O O Hf O Hf Hf O Hf O Hf O O O O O Hf Hf Hf O O Hf O Hf O O O O Hf Hf O O O Hf O O O Hf O O Hf O O O Hf O O O O O O Hf O Hf O O O Hf O O Hf O O Hf O O O O O O Sc Sc Sc Sc O O O O O O O O O Sc O Sc O Sc O Sc Sc Sc Sc O Sc", "tags": "111010011010001111101001000000111001010101100100101101010011110010001110222112122122121111221112111212121121212122121122212221212111212212121221111111111111111111111111111111", "positions_angstrom": [[2.531, 6.008, 10.165], [2.37, 2.511, 13.537], [4.673, 0.203, 10.039], [3.048, 6.274, 8.692], [6.044, 6.059, 10.27], [3.704, 4.766, 6.227], [3.866, 1.414, 7.738], [5.379, 9.598, 11.036], [0.051, 7.671, 16.991], [5.513, 8.206, 5.613], [10.264, 4.739, 16.864], [8.765, 9.824, 6.545], [5.03, 0.634, 8.554], [2.208, 0.648, 5.789], [2.606, 9.278, 11.716], [6.234, 8.608, 10.073], [5.678, 7.295, 9.269], [4.625, 9.488, 18.622], [6.204, 10.457, 12.13], [8.962, 6.721, 6.736], [4.152, 8.767, 11.693], [8.94, 5.704, 8.016], [10.147, 10.12, 5.701], [2.014, 5.105, 11.389], [7.987, 1.631, 8.532], [7.657, 6.452, 5.766], [0.04, 3.918, 9.173], [5.44, 9.821, 7.663], [5.764, 9.775, 6.056], [8.961, 4.293, 8.813], [4.38, 0.984, 14.229], [7.037, 7.625, 15.301], [1.381, 1.527, 9.201], [3.611, 1.467, 6.137], [2.461, 5.691, 5.624], [9.233, 4.031, 15.806], [8.666, 0.412, 7.735], [4.836, 6.021, 16.244], [1.766, 6.825, 7.871], [1.102, 10.416, 9.293], [6.324, 6.992, 7.81], [8.037, 4.377, 10.118], [3.534, 1.582, 12.942], [6.371, 1.542, 8.605], [6.106, 6.777, 6.204], [8.214, 1.499, 10.167], [8.414, 3.063, 7.883], [5.112, 5.533, 5.801], [2.111, 9.546, 10.202], [1.471, 6.856, 6.262], [10.162, 10.256, 10.032], [10.448, 2.146, 11.236], [4.819, 0.511, 5.461], [0.516, 5.473, 11.86], [8.879, 8.308, 7.141], [7.097, 2.092, 13.714], [3.632, 4.993, 7.848], [3.628, 3.132, 5.815], [1.711, 8.496, 12.781], [5.022, 4.73, 17.178], [9.492, 0.852, 10.996], [9.621, 2.448, 15.534], [1.202, 9.896, 6.207], [1.726, 8.403, 5.728], [7.203, 5.33, 11.174], [1.096, 9.805, 7.812], [4.09, 7.516, 8.891], [7.354, 10.024, 5.728], [6.568, 4.203, 12.192], [2.081, 3.579, 10.761], [0.875, 2.826, 10.064], [10.402, 6.494, 5.995], [4.169, 9.45, 23.93], [9.426, 9.445, 23.942], [5.316, 0.696, 24.364], [3.217, 9.46, 20.226], [1.726, 4.268, 20.646], [0.39, 2.444, 22.545], [1.962, 5.999, 18.39], [5.642, 5.948, 22.545], [5.312, 4.199, 24.359], [4.222, 4.298, 20.047], [4.165, 5.946, 23.929], [8.172, 2.445, 22.359], [5.756, 4.014, 18.804], [1.507, 0.696, 22.827], [9.262, 3.917, 19.651], [1.419, 6.361, 16.256], [4.326, 2.336, 18.362], [8.213, 5.778, 20.218], [0.393, 9.446, 22.546], [8.167, 5.948, 22.358], [9.976, 6.248, 19.595], [1.76, 0.596, 20.669], [2.516, 3.35, 16.158], [1.502, 7.695, 22.823], [7.923, 1.605, 16.726], [2.921, 2.412, 20.068], [4.405, 7.457, 20.03], [2.876, 0.701, 24.302], [2.771, 4.314, 14.316], [10.569, 7.691, 24.357], [3.047, 5.983, 20.217], [5.312, 7.697, 24.36], [6.032, 8.729, 14.705], [8.094, 0.128, 15.278], [8.13, 0.697, 24.32], [6.108, 7.908, 18.621], [4.167, 2.446, 23.932], [6.923, 0.754, 20.757], [2.915, 5.943, 22.34], [7.35, 7.74, 20.543], [1.503, 4.194, 22.824], [2.921, 9.457, 22.342], [6.936, 4.113, 20.72], [5.647, 9.449, 22.55], [8.228, 2.398, 20.328], [9.374, 0.511, 17.576], [2.872, 4.198, 24.298], [9.424, 2.442, 23.941], [0.387, 5.944, 22.541], [9.966, 9.148, 19.454], [8.127, 7.697, 24.315], [6.757, 4.197, 22.841], [10.569, 4.193, 24.359], [7.093, 9.697, 18.747], [2.92, 2.444, 22.341], [4.556, 2.204, 11.888], [2.873, 7.698, 24.292], [2.002, 9.398, 18.584], [8.313, 9.679, 20.29], [8.56, 7.646, 14.708], [9.421, 5.943, 23.94], [7.06, 2.329, 18.641], [8.126, 4.196, 24.315], [8.176, 9.454, 22.359], [3.982, 2.095, 16.146], [10.573, 0.694, 24.362], [1.849, 7.693, 20.7], [6.762, 0.698, 22.844], [2.949, 0.306, 16.165], [5.646, 2.447, 22.551], [6.757, 7.698, 22.842], [6.77, 5.871, 18.809], [4.74, 7.372, 17.155], [7.711, 3.678, 16.406], [2.646, 0.253, 12.499], [2.253, 8.177, 15.734], [3.087, 5.177, 12.577], [6.664, 4.023, 14.252], [3.369, 9.147, 17.046], [5.632, 0.725, 18.947], [1.951, 9.653, 14.434], [3.402, 5.911, 15.547], [1.356, 2.411, 18.819], [5.948, 1.118, 16.527], [0.113, 10.022, 14.921], [8.815, 4.733, 14.399], [4.206, 0.765, 20.387], [4.758, 3.601, 14.751], [6.175, 6.155, 15.249], [8.165, 6.276, 12.02], [0.625, 7.708, 18.956], [0.983, 5.532, 14.571], [6.474, 2.105, 11.797], [7.36, 7.967, 16.891], [9.514, 0.973, 14.146], [9.008, 0.316, 12.39], [0.514, 4.348, 18.821], [0.445, 0.5, 18.945], [9.288, 9.042, 16.188], [6.232, 0.143, 14.275], [9.513, 0.934, 20.338], [9.754, 6.138, 13.2]]}, "run_times": ["melt and quench of 2 cells with the learned potential PET-MAD, 64 runs (174 atoms): 2,165 to 7,647 s each on 4 vCPUs (AMD EPYC, Intel Xeon).", "r²SCAN relaxation, 128 runs (174 atoms): 92 to 1,336 s each on 16 vCPUs (AMD EPYC, Intel Xeon).", "HSE06 single point, 4 runs (174 atoms): 486 to 856 s each on 16 vCPUs (AMD EPYC, Intel Xeon)."]}